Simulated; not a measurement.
{"formula": "NH4(HF)4F", "space_group": "I4_1/a", "property": "Bader charges", "method": {"name": "r²SCAN+rVV10, with Bader's analysis of the density", "program": "our DFT code", "known_error": "In our tests on over 100 crystals, our DFT code's and VASP's mean charges of an element differed by 0.01 e in the median, and by about 0.3 e at most, in perchlorates, where our DFT code's match a calculation with all the electrons."}, "notes": ["Sites are numbered by element in the order of the structure's list, and are given only where an element's atoms differ by 0.05 e or more.", "A Bader charge is not an oxidation state: in a salt it's usually smaller, and in an alloy it also counts how the atoms share the space.", "Our own script averages the atoms' charges, and gives any maximum of the density on a bond between two like atoms of a non-metal or metalloid to those atoms.", "The remaining notes are on the crystal's structure and ground state.", "In a crystal of molecules, the gap in r²SCAN+rVV10 was typically 35 to 45% narrower than by G₀W₀ in our tests."], "structure": {"origin_choice": 2, "cell": {"a": 6.221, "c": 13.113}, "sites": [["N", "4a", 0, 0.25, 0.125], ["H", "16f", 0.0973, 0.1566, 0.1697], ["H", "16f", 0.1265, 0.1097, 0.6912], ["F", "4b", 0, 0.25, 0.625], ["F", "16f", 0.2091, 0.0144, 0.735]], "relaxed_in": "r²SCAN+rVV10", "starting_structure": "a measured one from the Crystallography Open Database"}, "values": {"mean_charges_e": {"N": -1.15, "H": 0.63, "F": -0.78}, "charges_of_unlike_sites_e": {"H1": 0.51, "H2": 0.75}, "mean_basin_volumes_Å3": {"N": 14.4, "H": 1.8, "F": 17.3}}, "ground_state": {"method": "r²SCAN+rVV10", "program": "our DFT code", "energy_above_hull_meV_per_atom": 3, "magnetic_order": "none"}, "notes_on_the_results": {"notes": ["The basins leave out 9% of the cell, where the density is under 0.001 electrons per bohr³.", "The remaining notes are on the crystal's structure and ground state.", "Its volume ends 9% smaller than in the measured structure from which it began. The calculation leaves out thermal and zero-point expansion."]}, "run_times": {"this_property": ["Our DFT code, r²SCAN+rVV10 single point with Bader charges (28 atoms, 144 k-points): 10 s on 16 vCPUs (AMD EPYC)."]}}